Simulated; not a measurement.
{"property": "core-level binding energies and their shifts (XPS)", "surface": "amorphous InGaZnO₄ with 6.9 OH per nm²", "species": "Hf(NMe2)4 (tetrakis(dimethylamido)hafnium), adsorbed whole. Its Hf is bonded to 1 O of the surface; 1 of its N is bonded to 1 Ga of the surface. It accepts 1 hydrogen bond.", "structure_from": "r²SCAN+rVV10 in our DFT code relaxed it, after a search with a learned potential. It's the lowest structure found in which the adsorbate stays whole, and its reactions, which may lead lower, weren't searched for. In that functional it lies at -2.72 eV from the clean slab and the free adsorbate.", "series": ["Core levels after adsorption of compounds of Hf on amorphous InGaZnO₄ with 6.9 OH per nm², changing the ligands", "Core levels after adsorption of the compounds M(NMe2)4 on amorphous InGaZnO₄ with 6.9 OH per nm², changing the central atom M", "Core levels after adsorption of Hf(NMe2)4 on hydroxylated amorphous oxides, changing the oxide"], "slab": "The slab was cut from a glass that the learned potential PET-MAD-S 1.6 quenched from the melt, and that r²SCAN+rVV10 relaxed to zero stress. Its lower part is held, and carries three split water molecules. That potential placed the water, and annealed the slab, and r²SCAN+rVV10 then chose among several forms. Here its cell has 55 O, 12 Zn, 12 In, 12 Ga, 38 H, Hf, 8 C and 4 N in all, on 1.16 nm², which makes 0.86 of the added species per nm². This is one patch of 1.2 nm² of one glass, whose sites differ from each other and from other patches'. The clean face is metastable, as a rearranged form of a slab of 105 atoms lies about 0.4 eV lower in r²SCAN+rVV10.", "definition": "A binding energy is the energy that takes one electron out of that atom's core shell, with the other electrons relaxed and the nuclei held, as in the main line of an X-ray photoelectron spectrum (XPS). It counts from the clean face's vacuum level, with the substrate's own lines held where they are on the clean face, as spectra are aligned in practice. A measured spectrum counts from the sample's Fermi level, and so lies several eV lower, so it's the distances between the lines here, the substrate's included, that compare with one. A shift is this line less the other, so that a positive one is a higher binding energy. Its initial-state part is the change in the depth of the shell's Kohn–Sham level without a hole, and its final-state part is the rest, which is negative where the hole is better screened. Satellites, multiplets and vibrations are left out.", "method": "Plane-wave PAW DFT in VASP 6.6.1, in r²SCAN, HSE06 and PBEsol, all on that one structure, with a cutoff of 450 eV, real-space projectors, Gaussian smearing of 0.05 eV, the Γ point, and the Coulomb kernel cut off across the vacuum. The PAW files are O, Zn, In_d, Ga_d, H, Hf_sv_GW, C and N_GW. Each energy is the difference of two self-consistent total energies, with and without the hole (ΔSCF). The hole is spherical and has no spin, and the rest of the core is frozen. The runs have no spin. The electron leaves the slab. Our own classical correction turns the thin slab, with a hole in every cell, into a thick solid with one hole. It treats the hole as a charge in a layered dielectric (after Komsa and Pasquarello, Phys. Rev. Lett. 110, 095505, 2013), whose permittivity is the slab's own answer to a field in r²SCAN. With a hole the bands' fillings are held, with few or no empty bands, so VASP's warnings of too few bands and of their order are expected. The energy is minimised until a step gains under 3 meV, or for at most 16 steps (twice, if those still gain over 30), in PBEsol from the ground state's orbitals, and then in each other functional from the last one's. That aims at the state which grows out of the ground state, though where the hole pulls an empty level down, electrons can drift into it. Charges are Bader's, from critic2, and count the hole's own. They're only a rough guide to a shift, since a hole makes its atom's basin swell, and the border between two atoms of one element moves easily. So a species' gain of Bader electrons overstates what the hole draws from the slab, most of all where its atom is bonded to the surface. A bond here is a distance within about 0.4 Å of the sum of two covalent radii.", "scale": "The calculation gives only differences, so each functional is made to match one measured line of each element, which no shift depends on: Hf 4f7/2 at 14.2 eV from the Fermi level in hafnium (as given by the X-Ray Data Booklet), with HSE06 made to match r²SCAN on HfCl4 gas instead; N 1s at 405.52 eV in NH3 gas (as given by Jana and Herbert, 2023); C 1s at 290.84 eV in CH4 gas (as given by Wang and Chong, 2025); O 1s at 539.9 eV in H2O gas (as given by Ozaki et al., 2016); Ga 2p3/2 at 1116.4 eV from the Fermi level in gallium (as given by the X-Ray Data Booklet), with HSE06 made to match r²SCAN on GaMe3 gas instead; In 3d5/2 at 443.9 eV from the Fermi level in indium (as given by the X-Ray Data Booklet), with HSE06 made to match r²SCAN on InMe3 gas instead; Zn 2p3/2 at 1021.8 eV from the Fermi level in zinc (as given by the X-Ray Data Booklet), with HSE06 made to match r²SCAN on ZnMe2 gas instead. ", "known_errors": "Our lab check was on OH, water and small molecules on oxides, half of them on TiO₂. r²SCAN missed 14 measured shifts between two lines of one element in one sample by 0.30 eV on average, or 11% of their mean size (HSE06 by 0.31 eV and PBEsol by 0.29 eV), and by 1.1 at most, and had the right sign in 14 of the 14 of 0.2 eV or more. It missed 4 distances between lines of unlike elements by 0.34 eV on average, or 0.16% (HSE06 by 0.26 eV and PBEsol by 0.53 eV), and by 0.5 at most. That met our own marks. It had no case like this one, with such a species on this sort of substrate, so these values' errors may be larger. A transition metal's own line in a compound is less sure: r²SCAN missed 6 measured shifts of Ti, Cr, Fe and Co between gases by 0.45 eV on average, or 18% (HSE06 by 0.30 eV). The scale of Hf, Ga, In and Zn is set in a metallic crystal, and carries over to other materials less well. On such scales r²SCAN's binding energies of gases were off from measurements by -0.1 to +0.1 eV for Sn, -1.2 to -0.3 eV for Ti, -1.1 to -0.3 eV for Cr, +0.3 to +0.4 eV for Fe and +0.2 to +0.9 eV for Co (at most 0.3%), and no other element was tested. A distance between such a line and another element's has that error too, and shifts between like compounds should be surer. On the molecules by which we chose the PAW files, r²SCAN's shifts differed on average from those of all-electron PySCF, whose whole core relaxes, by 0.04 eV for Hf (2%; 3 molecules; 0.25 eV in the final-state part alone), 0.04 eV for N (1%; 8 molecules; 0.02 eV in the final-state part alone), 0.05 eV for C (1%; 10 molecules; 0.03 eV in the final-state part alone), 0.03 eV for O (2%; 8 molecules; 0.05 eV in the final-state part alone), 0.04 eV for Ga (2%; 4 molecules; 0.29 eV in the final-state part alone), 0.04 eV for In (2%; 3 molecules; 0.08 eV in the final-state part alone) and 0.14 eV for Zn (6%; 3 molecules; 0.29 eV in the final-state part alone). In tests on a few insulators and semiconductors, a line moved by 0.03 eV on average and 0.16 at most with the holes twice as far apart, at the same coverage (21 holes, in PBEsol); by 0.03 eV on average and 0.10 at most with a thicker slab (9 holes, in PBEsol); by 0.01 eV on average and 0.08 at most with a finer k-mesh (15 holes, in PBEsol); by 0.03 eV on average and 0.13 at most with a cutoff of 600 eV and exact projectors (9 holes, in r²SCAN). Between our thin slabs of one compound, the distance of the substrate's own lines from each other varies by up to about 0.4 eV (0.7 in SrTiO₃). No shift of a surface species from a free molecule was checked against measurements, and such a one also has the error of the face's vacuum level. The lines are for this coverage, and include the field of the species in the other cells. In three PBEsol tests outside metals, a quarter of the coverage moved a line by 0.14 to 0.37 eV, or 14 to 27% of the species' change to the vacuum level. A line also depends on its structure: bonds 0.02 Å shorter moved one molecule's Hf 4f by 0.22 eV.", "substrate": {"about": "Its own lines are of a hole on one atom near the clean slab's middle, which is only 5 Å under its outermost atoms, moved by their initial-state shifts to the mean of that element's atoms there.", "binding_energy_eV": {"In 3d5/2": {"r²SCAN": 448.97, "HSE06": 449.05, "PBEsol": 448.82}, "Ga 2p3/2": {"r²SCAN": 1121.72, "HSE06": 1121.84, "PBEsol": 1121.49}, "Zn 2p3/2": {"r²SCAN": 1025.85, "HSE06": 1025.97, "PBEsol": 1025.75}, "O 1s": {"r²SCAN": 534.55, "HSE06": 534.54, "PBEsol": 534.64}}, "standard_deviation_of_those_atoms'_levels_in_r²SCAN_eV": {"In": 0.35, "Ga": 0.36, "Zn": 0.21, "O": 0.43}, "electronic_permittivity_in_the_slab's_middle_in_r²SCAN": 4.0, "change_of_the_vacuum_level_from_the_clean_face's_in_r²SCAN_eV": -0.36}, "lines": [{"line": "Hf 4f7/2", "atom": "Hf1", "which_is": "Hf in Hf(NMe2)4, bonded to 4 N, and to O of the surface", "atoms_like_it_with_itself": 1, "bond_lengths_ang": {"N": [2.02, 2.06, 2.09, 2.26], "surface O": [2.16]}, "height_over_the_clean_face's_outermost_heavy_atom_ang": 1.1, "binding_energy_eV": {"r²SCAN": 20.23, "HSE06": 20.26, "PBEsol": 19.87}, "shifts": [{"from": "free Hf(NMe2)4's Hf bonded to 4 N", "eV": {"r²SCAN": 0.04, "HSE06": 0.07, "PBEsol": -0.05}, "initial-state_part_in_r²SCAN_eV": 0.91, "final-state_part_in_r²SCAN_eV": -0.87}], "in_r²SCAN": {"bader_charge_without_and_with_the_hole_e": [2.41, 2.4], "species'_gain_of_bader_electrons_with_the_hole": 0.19, "correction_for_the_hole's_images_already_included_eV": 3.17}}, {"line": "N 1s", "atom": "N2", "which_is": "N in Hf(NMe2)4, bonded to 2 C and Hf, and to Ga of the surface", "atoms_like_it_with_itself": 1, "bond_lengths_ang": {"C": [1.47, 1.47], "Hf": [2.26], "surface Ga": [1.99]}, "height_over_the_clean_face's_outermost_heavy_atom_ang": 1.1, "binding_energy_eV": {"r²SCAN": 403.41, "HSE06": 403.52, "PBEsol": 403.52}, "shifts": [{"from": "free Hf(NMe2)4's N bonded to 2 C and Hf", "eV": {"r²SCAN": 0.44, "HSE06": 0.52, "PBEsol": 0.39}, "initial-state_part_in_r²SCAN_eV": 1.36, "final-state_part_in_r²SCAN_eV": -0.92}], "in_r²SCAN": {"bader_charge_without_and_with_the_hole_e": [-1.28, -1.21], "species'_gain_of_bader_electrons_with_the_hole": 0.23, "correction_for_the_hole's_images_already_included_eV": 3.11}}, {"line": "C 1s", "atom": "C3", "which_is": "C in Hf(NMe2)4, bonded to 3 H and N", "atoms_like_it_with_itself": 8, "bond_lengths_ang": {"H": [1.1, 1.1, 1.1], "N": [1.45]}, "height_over_the_clean_face's_outermost_heavy_atom_ang": 3.8, "binding_energy_eV": {"r²SCAN": 290.42, "HSE06": 290.47, "PBEsol": 290.37}, "shifts": [{"from": "free Hf(NMe2)4's C bonded to 3 H and N (the mean of 8 such atoms, at 290.92 eV in r²SCAN, which lie from 290.85 to 290.98)", "eV": {"r²SCAN": -0.49, "HSE06": -0.47, "PBEsol": -0.52}, "initial-state_part_in_r²SCAN_eV": 0.31, "final-state_part_in_r²SCAN_eV": -0.8}], "in_r²SCAN": {"bader_charge_without_and_with_the_hole_e": [0.4, -0.75], "species'_gain_of_bader_electrons_with_the_hole": 0.14, "range_of_the_like_atoms'_initial-state_shifts_from_this_one_eV": [-0.27, 0.38], "correction_for_the_hole's_images_already_included_eV": 3.44}}, {"line": "N 1s", "atom": "N4", "which_is": "N in Hf(NMe2)4, bonded to 2 C and Hf", "atoms_like_it_with_itself": 1, "bond_lengths_ang": {"C": [1.45, 1.45], "Hf": [2.06]}, "height_over_the_clean_face's_outermost_heavy_atom_ang": 3.1, "binding_energy_eV": {"r²SCAN": 402.33, "HSE06": 402.39, "PBEsol": 402.49}, "shifts": [{"from": "free Hf(NMe2)4's N bonded to 2 C and Hf", "eV": {"r²SCAN": -0.62, "HSE06": -0.61, "PBEsol": -0.64}, "initial-state_part_in_r²SCAN_eV": 0.17, "final-state_part_in_r²SCAN_eV": -0.79}], "in_r²SCAN": {"bader_charge_without_and_with_the_hole_e": [-1.28, -1.21], "species'_gain_of_bader_electrons_with_the_hole": 0.15, "correction_for_the_hole's_images_already_included_eV": 3.35}}, {"line": "N 1s", "atom": "N5", "which_is": "N in Hf(NMe2)4, bonded to 2 C and Hf", "atoms_like_it_with_itself": 2, "bond_lengths_ang": {"C": [1.46, 1.46], "Hf": [2.09]}, "hydrogen_bonds": ["accepted from O, 1.83 Å from the H"], "height_over_the_clean_face's_outermost_heavy_atom_ang": 0.7, "binding_energy_eV": {"r²SCAN": 402.5, "HSE06": 402.58, "PBEsol": 402.65}, "shifts": [{"from": "free Hf(NMe2)4's N bonded to 2 C and Hf", "eV": {"r²SCAN": -0.46, "HSE06": -0.42, "PBEsol": -0.48}, "initial-state_part_in_r²SCAN_eV": 0.59, "final-state_part_in_r²SCAN_eV": -1.05}], "in_r²SCAN": {"bader_charge_without_and_with_the_hole_e": [-1.29, -1.21], "species'_gain_of_bader_electrons_with_the_hole": 0.15, "range_of_the_like_atoms'_initial-state_shifts_from_this_one_eV": [0.0, 0.06], "correction_for_the_hole's_images_already_included_eV": 3.1}}, {"line": "O 1s", "atom": "O6", "which_is": "surface O bonded to H and Ga, and to Hf of the species", "atoms_like_it_with_itself": 1, "bond_lengths_ang": {"H": [0.96], "Ga": [2.0], "species Hf": [2.16]}, "height_over_the_clean_face's_outermost_heavy_atom_ang": -0.9, "binding_energy_eV": {"r²SCAN": 536.33, "HSE06": 536.34, "PBEsol": 536.24}, "shifts": [{"from": "the substrate's own line", "eV": {"r²SCAN": 1.78, "HSE06": 1.8, "PBEsol": 1.59}, "initial-state_part_in_r²SCAN_eV": 0.68, "final-state_part_in_r²SCAN_eV": 1.1}], "in_r²SCAN": {"bader_charge_without_and_with_the_hole_e": [-1.34, -0.83], "correction_for_the_hole's_images_already_included_eV": 2.96}}, {"line": "Ga 2p3/2", "atom": "Ga7", "which_is": "surface Ga bonded to 4 O, and to N of the species", "atoms_like_it_with_itself": 1, "bond_lengths_ang": {"O": [1.86, 1.88, 1.98, 2.0], "species N": [1.99]}, "height_over_the_clean_face's_outermost_heavy_atom_ang": -0.8, "binding_energy_eV": {"r²SCAN": 1121.75, "HSE06": 1121.89, "PBEsol": 1121.53}, "shifts": [{"from": "the substrate's own line", "eV": {"r²SCAN": 0.03, "HSE06": 0.05, "PBEsol": 0.04}, "initial-state_part_in_r²SCAN_eV": -0.18, "final-state_part_in_r²SCAN_eV": 0.21}], "in_r²SCAN": {"bader_charge_without_and_with_the_hole_e": [1.89, 2.26], "correction_for_the_hole's_images_already_included_eV": 2.94}}], "agreement_of_the_functionals": {"shifts_whose_sign_they_agree_on": 5, "shifts_whose_sign_they_disagree_on": 0, "other_shifts_within_0.1_eV_of_zero_in_one_or_more": 2, "their_mean_span": "0.09 eV, or 16% of the shifts' mean size"}, "clean_face's_top_atoms'_binding_energies_in_r²SCAN_eV": ["O bonded to H, Ga and In, 2.7 Å deep: 535.99", "O bonded to H, Ga and In, 0.3 Å deep: 537.20", "Ga bonded to 4 O, 2.0 Å deep: 1121.90", "Ga bonded to 4 O, 2.5 Å deep: 1122.23", "O bonded to H and Ga, 0.0 Å deep: 536.09", "O bonded to H and Ga, 0.4 Å deep: 536.46", "O bonded to H and 2 Zn, 1.8 Å deep: 536.45", "O bonded to H, In and Zn, 0.5 Å deep: 535.83", "Ga bonded to 5 O, 1.8 Å deep: 1122.26"], "structure": {"about": "In Å, with z along the outward normal. The atoms with lines are numbered, and the rest of the species and the slab's nearest atoms follow.", "cell_ang": [[10.829, 0.0, 0.0], [0.318, 10.751, 0.0], [0.0, 0.0, 27.0]], "atoms": ["Hf1 0.00 0.00 0.00", "N2 1.90 1.22 0.05", "C3 -0.71 1.30 2.71", "N4 -0.13 0.15 2.05", "N5 -2.03 0.37 -0.32", "O6 0.40 0.80 -1.97", "Ga7 2.29 1.44 -1.89", "C 1.66 2.58 0.57", "C 2.95 0.59 0.85", "H 2.56 3.20 0.47", "H 0.84 3.07 0.02", "H 1.40 2.54 1.63", "H 3.07 -0.46 0.57", "H 2.69 0.62 1.91", "H 3.91 1.10 0.70", "C 0.33 -0.81 3.03", "H 0.01 1.82 3.37", "H -1.07 2.04 1.98", "H -1.57 1.02 3.34", "H 0.76 -1.68 2.54", "H -0.50 -1.16 3.67", "H 1.09 -0.38 3.71", "C -2.55 1.49 -1.09", "C -2.97 0.05 0.75", "H -1.93 1.70 -1.96", "H -2.59 2.41 -0.49", "H -3.57 1.30 -1.43", "H -2.56 -0.71 1.42", "H -3.20 0.93 1.35", "H -3.92 -0.32 0.33", "C 1.52 -2.62 -0.58", "N 0.30 -1.99 -0.13", "C -0.73 -2.97 0.12", "H 2.27 -1.88 -0.89", "H 1.98 -3.24 0.21", "H 1.32 -3.27 -1.45", "H -1.63 -2.50 0.54", "H -1.05 -3.47 -0.81", "H -0.39 -3.74 0.83", "H -0.02 0.80 -2.84", "H -2.33 -0.93 -1.58", "O 2.11 3.12 -2.67", "O 2.96 0.06 -2.97", "H -0.57 5.39 -1.29", "O 4.22 1.82 -1.68", "H 4.89 -0.71 -0.67", "H 8.13 4.01 -2.08", "O 5.50 -0.66 -1.42", "H 2.87 -5.52 -0.53", "H 6.48 2.43 -3.36", "O -0.49 4.48 -1.60", "Zn 3.03 -4.58 -2.89", "O 1.53 5.88 -3.52", "O 0.44 -1.93 -3.59", "O 7.58 3.87 -2.86", "Ga 2.23 -1.49 -3.60", "O 5.98 1.73 -3.82", "O 3.54 -2.78 -3.20", "O -2.52 -1.63 -2.28", "Zn 4.07 3.58 -2.27", "Ga 4.86 0.50 -2.87", "O 3.54 -5.48 -1.21", "Ga 0.75 4.31 -2.93"]}, "run_times": ["the ground state of a slab in VASP, in PBEsol and then r²SCAN and then HSE06, with its answer to a field (142 atoms): 5,026 s on 16 vCPUs (AMD EPYC).", "a core hole of a slab in VASP, in PBEsol and then r²SCAN and then HSE06, 7 runs (142 atoms): 1,200 to 2,078 s each on 16 vCPUs (AMD EPYC, Intel Xeon)."]}